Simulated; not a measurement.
{"formula": "YVSb3", "space_group": "Pbcm", "property": "Bader charges", "method": {"name": "r²SCAN, with Bader's analysis of the density", "program": "our DFT code", "known_error": "In our tests on over 100 crystals, our DFT code's and VASP's mean charges of an element differed by 0.01 e in the median, and by about 0.3 e at most, in perchlorates, where our DFT code's match a calculation with all the electrons."}, "notes": ["Sites are numbered by element in the order of the structure's list, and are given only where an element's atoms differ by 0.05 e or more.", "A Bader charge is not an oxidation state: in a salt it's usually smaller, and in an alloy it also counts how the atoms share the space.", "Our own script averages the atoms' charges, and gives any maximum of the density on a bond between two like atoms of a non-metal or metalloid to those atoms.", "Electrons between the atoms, as in an electride, count as an atom's unless the density has a maximum there.", "The values leave out spin–orbit coupling.", "The remaining notes are on the crystal's structure and ground state.", "r²SCAN can give a metal moments that are too large, or that the real one lacks, and can choose the wrong order."], "structure": {"cell": {"a": 12.857, "b": 6.279, "c": 6.024}, "sites": [["Y", "4d", 0.188, 0.0077, 0.25], ["V", "4c", 0.6027, 0.25, 0], ["Sb", "4c", 0.9967, 0.25, 0], ["Sb", "4d", 0.2734, 0.4835, 0.25], ["Sb", "4d", 0.4351, 0.1082, 0.25]], "relaxed_in": "r²SCAN", "starting_structure": "a calculated one from the Alexandria database"}, "values": {"mean_charges_e": {"Y": 1.68, "V": 0.81, "Sb": -0.83}, "charges_of_unlike_sites_e": {"Sb1": -0.67, "Sb2": -1.15, "Sb3": -0.67}, "mean_basin_volumes_Å3": {"Y": 16.6, "V": 12.7, "Sb": 30.7}}, "ground_state": {"method": "r²SCAN", "program": "our DFT code", "energy_above_hull_meV_per_atom": 36, "magnetic_order": "antiferromagnetic"}, "run_times": {"this_property": ["Our DFT code, r²SCAN single point with Bader charges (20 atoms, 180 k-points, spin-polarised): 2.9 min on 16 vCPUs (Intel Xeon)."]}}